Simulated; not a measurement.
{"material": "amorphous Zr₀.₈Sr₀.₂O₁.₁N₀.₄₇ on GaN", "family": "amorphous insulators on GaN and silicon carbide", "design": {"channel": "GaN", "host": "Zr", "guest": "Sr", "share": 0.2, "nitrogen": 0.3}, "what": "one cell of amorphous Zr₀.₈Sr₀.₂O₁.₁N₀.₄₇", "formula": "Sr8Zr32N18O45", "method": "Quenched from the melt with the learned potential PET-MAD, which also gave the vibrations, and relaxed with its cell in r²SCAN (our DFT code). The gap with vibrations is from one snapshot, so its difference from the gap at rest is noisy. A gap is at Γ. It passes over one filled level for every 20 anions, and up to as many empty ones that are spread over fewer than ten atoms. The optical permittivity is from r²SCAN in VASP.", "check_against_measurements": {"summary": "Barriers for holes were compared with 18 photoemission values from three groups, mostly of simple oxides on GaN. A change of insulator within one group's values was 0.63 eV off, against 1.03 eV for predicting no change, but among the metal oxides alone it was hardly better than predicting no change. Barriers for electrons failed the same check (1.6 eV off, no better than no change), and oxynitrides, the interface's own dipole and the other properties are unchecked.", "properties": {"barrier for holes": {"bar": "missed, with an error in a change of 0.63 eV, where 0.5 was allowed and predicting no change gives 1.03", "least_change_taken_as_resolved": "0.65 eV"}}, "failed": {"barrier for electrons": "an error in a change of 1.63 eV, against a bar of 0.50 and 1.60 for predicting no change"}}, "known_limit": "Against 12 measured cases on GaN and SiC, ten of this method's conduction edges were within about 0.8 eV, as often high as low. MgO's was about 3 eV too low, and that of an oxide of Al and Ti 1.5 eV too high. So a change in the barrier for electrons between insulators was no better than predicting none.", "caveats": ["By our own rule, a cell is partly crystallised if its cations' strongest Bragg peak is over half a perfect crystal's. Glassy ones have 0.15 to 0.4 of it, and some lie between.", "The hybrid's gaps of these glasses can miss those of real films by about 2 eV either way. Silica's is 9.9 eV against a measured 8.9 (Afanas'ev and Stesmans, 2000), and MgO's barriers on GaN are 2.3 eV for holes and 0.1 for electrons, against a measured 1.2 and 2.8 (Supardan and colleagues, 2019)."], "quench_ps": 13.8, "partly_crystallised": false, "density_g_cm3": 5.225, "optical_permittivity_zz": 5.206, "gap_ev": {"r2scan": 3.061, "hse06": 3.81, "dielectric_dependent_pbe0": 4.115, "dielectric_dependent_pbe0_with_vibrations": 4.001}, "cations": {"Sr": {"anions_around": 7.375, "median_bond_angstrom": 2.635}, "Zr": {"anions_around": 6.031, "median_bond_angstrom": 2.156}}, "largest_force_left_ev_angstrom": 0.03, "structure_from_learned_potential": {"lattice_angstrom": [[11.359, 0.0, 0.0], [0.0, 11.359, 0.0], [0.0, 0.0, 11.359]], "sites_fractional": [["Sr", 0.4936, 0.4673, 0.0168], ["O", 0.3505, 0.5241, 0.6], ["Zr", 0.2234, 0.21, 0.5407], ["Zr", 0.559, 0.5972, 0.296], ["Zr", 0.5779, 0.9225, 0.2271], ["Zr", 0.9641, 0.0521, 0.7673], ["O", 0.6267, 0.6538, 0.9821], ["N", 0.2225, 0.6382, 0.3365], ["N", 0.9257, 0.371, 0.8014], ["N", 0.1143, 0.4282, 0.9746], ["O", 0.9979, 0.6126, 0.3817], ["N", 0.2344, 0.8845, 0.3695], ["Zr", 0.874, 0.7818, 0.5848], ["O", 0.8056, 0.6688, 0.7184], ["Zr", 0.6567, 0.6418, 0.8111], ["O", 0.7831, 0.2764, 0.2643], ["N", 0.1403, 0.4285, 0.2401], ["Zr", 0.7305, 0.9291, 0.9866], ["O", 0.7105, 0.8711, 0.6127], ["Zr", 0.8703, 0.9005, 0.258], ["Sr", 0.4261, 0.8096, 0.9571], ["Sr", 0.439, 0.2305, 0.3244], ["Zr", 0.5596, 0.9486, 0.7117], ["O", 0.4105, 0.887, 0.1515], ["O", 0.28, 0.3469, 0.4366], ["O", 0.6202, 0.1021, 0.7096], ["Zr", 0.1826, 0.0296, 0.262], ["O", 0.1407, 0.5136, 0.7531], ["O", 0.62, 0.8634, 0.8599], ["Zr", 0.7926, 0.6553, 0.079], ["Zr", 0.946, 0.5556, 0.7633], ["Sr", 0.1269, 0.4891, 0.5281], ["O", 0.4133, 0.6068, 0.1872], ["Zr", 0.9852, 0.0836, 0.0308], ["Zr", 0.0351, 0.8139, 0.0129], ["Sr", 0.5509, 0.453, 0.5791], ["O", 0.6913, 0.5568, 0.1955], ["O", 0.724, 0.3105, 0.5854], ["O", 0.8265, 0.0456, 0.1244], ["Sr", 0.8218, 0.4853, 0.3691], ["Zr", 0.3045, 0.4714, 0.3018], ["O", 0.6587, 0.6217, 0.4557], ["Zr", 0.3379, 0.7652, 0.2615], ["O", 0.1586, 0.6881, 0.0776], ["N", 0.1564, 0.0181, 0.6299], ["Zr", 0.1179, 0.8204, 0.7309], ["O", 0.0309, 0.6929, 0.6192], ["O", 0.7074, 0.8882, 0.3729], ["O", 0.3784, 0.96, 0.7197], ["N", 0.2458, 0.7697, 0.5928], ["Zr", 0.1241, 0.7498, 0.4461], ["Zr", 0.0068, 0.017, 0.5008], ["O", 0.3748, 0.012, 0.9316], ["N", 0.0227, 0.2304, 0.1243], ["N", 0.2838, 0.2362, 0.9481], ["O", 0.0719, 0.1685, 0.8577], ["O", 0.9111, 0.4983, 0.5958], ["Zr", 0.1896, 0.5886, 0.919], ["O", 0.8399, 0.5534, 0.9275], ["O", 0.4945, 0.4513, 0.3647], ["N", 0.1032, 0.1296, 0.391], ["Zr", 0.8991, 0.3235, 0.6138], ["Zr", 0.9267, 0.394, 0.9956], ["N", 0.0782, 0.9437, 0.8884], ["N", 0.7136, 0.8323, 0.1473], ["O", 0.7957, 0.2736, 0.0099], ["O", 0.6104, 0.4782, 0.793], ["O", 0.9129, 0.514, 0.1391], ["O", 0.3584, 0.3737, 0.1632], ["Zr", 0.353, 0.656, 0.6991], ["N", 0.4979, 0.7722, 0.3385], ["Zr", 0.698, 0.1864, 0.1393], ["Sr", 0.7041, 0.1012, 0.4932], ["O", 0.8598, 0.8023, 0.9672], ["Zr", 0.0652, 0.5867, 0.2209], ["N", 0.2832, 0.2256, 0.7111], ["Zr", 0.257, 0.0806, 0.8115], ["O", 0.8786, 0.066, 0.3621], ["N", 0.0456, 0.9574, 0.1494], ["O", 0.3489, 0.1033, 0.468], ["Zr", 0.3129, 0.9437, 0.5449], ["O", 0.9349, 0.7438, 0.1739], ["O", 0.0418, 0.6919, 0.8629], ["Zr", 0.1516, 0.3275, 0.8029], ["O", 0.0867, 0.3041, 0.6256], ["O", 0.5967, 0.0273, 0.062], ["O", 0.5277, 0.7069, 0.6885], ["N", 0.9528, 0.9026, 0.6723], ["Zr", 0.6065, 0.7927, 0.4853], ["O", 0.6021, 0.0953, 0.2829], ["N", 0.9617, 0.8522, 0.4264], ["Sr", 0.6939, 0.272, 0.8184], ["O", 0.951, 0.3332, 0.4336], ["O", 0.8421, 0.053, 0.8946], ["Zr", 0.9564, 0.2206, 0.3029], ["O", 0.3616, 0.5693, 0.8791], ["O", 0.5548, 0.2592, 0.0607], ["N", 0.2949, 0.139, 0.181], ["Zr", 0.4062, 0.1436, 0.0392], ["O", 0.4994, 0.9249, 0.5364], ["O", 0.9041, 0.1285, 0.6092], ["Zr", 0.1949, 0.3077, 0.1023], ["O", 0.2548, 0.755, 0.833]]}, "structure_after_r2scan": {"lattice_angstrom": [[11.307, -0.209, -0.092], [-0.209, 11.512, 0.253], [-0.092, 0.253, 11.222]], "sites_fractional": [["Sr", 0.4894, 0.4663, 0.0186], ["O", 0.3383, 0.5307, 0.5992], ["Zr", 0.2211, 0.2058, 0.5408], ["Zr", 0.5681, 0.6082, 0.3018], ["Zr", 0.5783, 0.9224, 0.228], ["Zr", 0.9686, 0.0362, 0.7694], ["O", 0.6302, 0.6451, 0.9674], ["N", 0.2197, 0.6404, 0.3402], ["N", 0.9275, 0.3658, 0.8072], ["N", 0.1126, 0.4295, 0.9797], ["O", 0.9934, 0.6091, 0.3809], ["N", 0.2356, 0.888, 0.3636], ["Zr", 0.869, 0.7761, 0.5762], ["O", 0.8009, 0.6565, 0.7068], ["Zr", 0.6518, 0.6194, 0.7977], ["O", 0.7834, 0.2683, 0.2726], ["N", 0.1423, 0.4298, 0.2509], ["Zr", 0.7283, 0.9263, 0.9881], ["O", 0.7137, 0.8784, 0.614], ["Zr", 0.8662, 0.8925, 0.2566], ["Sr", 0.4184, 0.8272, 0.9511], ["Sr", 0.4456, 0.2369, 0.3184], ["Zr", 0.5663, 0.9545, 0.7054], ["O", 0.4108, 0.8908, 0.1495], ["O", 0.2948, 0.3483, 0.4482], ["O", 0.6189, 0.111, 0.7019], ["Zr", 0.1789, 0.0328, 0.2582], ["O", 0.1393, 0.5144, 0.7569], ["O", 0.61, 0.8765, 0.8641], ["Zr", 0.7906, 0.6485, 0.0733], ["Zr", 0.9453, 0.5503, 0.7607], ["Sr", 0.1243, 0.487, 0.5256], ["O", 0.415, 0.6143, 0.1963], ["Zr", 0.9771, 0.0953, 0.0348], ["Zr", 0.0336, 0.8159, 0.0097], ["Sr", 0.475, 0.3848, 0.604], ["O", 0.6883, 0.5548, 0.1952], ["O", 0.735, 0.3059, 0.5803], ["O", 0.8245, 0.0382, 0.1303], ["Sr", 0.8076, 0.4728, 0.3927], ["Zr", 0.31, 0.4807, 0.3127], ["O", 0.6856, 0.6488, 0.4481], ["Zr", 0.338, 0.7671, 0.261], ["O", 0.1564, 0.6906, 0.0767], ["N", 0.1654, 0.0201, 0.6249], ["Zr", 0.1163, 0.8133, 0.7262], ["O", 0.0251, 0.6912, 0.6151], ["O", 0.7091, 0.8942, 0.3709], ["O", 0.3833, 0.9556, 0.7201], ["N", 0.2444, 0.7732, 0.589], ["Zr", 0.1222, 0.7493, 0.4422], ["Zr", 0.0018, 0.0141, 0.4978], ["O", 0.3607, 0.0267, 0.9344], ["N", 0.0208, 0.2358, 0.1269], ["N", 0.2968, 0.2785, 0.9519], ["O", 0.0807, 0.1617, 0.8596], ["O", 0.9158, 0.4898, 0.5971], ["Zr", 0.1891, 0.5911, 0.9202], ["O", 0.8336, 0.5434, 0.9213], ["O", 0.5023, 0.4648, 0.3822], ["N", 0.107, 0.1304, 0.3881], ["Zr", 0.9074, 0.3151, 0.6235], ["Zr", 0.9268, 0.3914, 0.9999], ["N", 0.0897, 0.933, 0.8729], ["N", 0.706, 0.8234, 0.1471], ["O", 0.8018, 0.2574, 0.0101], ["O", 0.5934, 0.46, 0.7864], ["O", 0.9117, 0.5123, 0.1354], ["O", 0.3608, 0.386, 0.178], ["Zr", 0.3527, 0.6596, 0.6967], ["N", 0.4958, 0.7749, 0.3459], ["Zr", 0.6974, 0.1799, 0.1435], ["Sr", 0.7076, 0.1075, 0.4839], ["O", 0.8579, 0.8029, 0.9624], ["Zr", 0.0614, 0.5844, 0.2233], ["N", 0.2972, 0.2246, 0.7117], ["Zr", 0.2557, 0.0693, 0.794], ["O", 0.8831, 0.0674, 0.3641], ["N", 0.0464, 0.9613, 0.1396], ["O", 0.3526, 0.1123, 0.4688], ["Zr", 0.3193, 0.9463, 0.5374], ["O", 0.9334, 0.742, 0.1725], ["O", 0.039, 0.6884, 0.8622], ["Zr", 0.1604, 0.3267, 0.8133], ["O", 0.0971, 0.3033, 0.6337], ["O", 0.6027, 0.0305, 0.0595], ["O", 0.5302, 0.7101, 0.679], ["N", 0.9551, 0.8989, 0.6614], ["Zr", 0.6046, 0.7938, 0.4935], ["O", 0.5963, 0.0924, 0.2841], ["N", 0.9614, 0.8509, 0.4202], ["Sr", 0.6946, 0.2704, 0.8171], ["O", 0.9612, 0.3357, 0.4388], ["O", 0.8468, 0.048, 0.894], ["Zr", 0.9621, 0.2296, 0.3082], ["O", 0.3617, 0.5735, 0.8768], ["O", 0.5545, 0.2625, 0.075], ["N", 0.2899, 0.1507, 0.1753], ["Zr", 0.4002, 0.1603, 0.0334], ["O", 0.5026, 0.9339, 0.5297], ["O", 0.9135, 0.1255, 0.6115], ["Zr", 0.1979, 0.3177, 0.1135], ["O", 0.2563, 0.752, 0.8281]]}, "run_times": ["r²SCAN and HSE06 on the channel's crystal in our DFT code (4 atoms): 11 s on 16 vCPUs (Intel Xeon).", "melt, quench and vibrations of the glass with PET-MAD, 6 runs (103 atoms): 881 to 2,133 s each on 4 vCPUs (AMD EPYC, Intel Xeon).", "r²SCAN relaxation of the glass in our DFT code, 6 runs (103 atoms): 178 to 1,825 s each on 16 vCPUs (AMD EPYC).", "levels of the glass in our DFT code, once with HSE06 and twice with dielectric-dependent PBE0, 6 runs (103 atoms): 225 to 472 s each on 16 vCPUs (AMD EPYC, Intel Xeon).", "melt and quench of the insulator on the channel with PET-MAD, 10 runs (284 atoms): 1,249 to 4,501 s each on 16 vCPUs (AMD EPYC).", "r²SCAN relaxation of the stack in our DFT code, 10 runs (374 atoms): 366 to 1,311 s each on 16 vCPUs (AMD EPYC, Intel Xeon)."]}